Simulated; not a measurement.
{"formula": "Ac2RuO6", "space_group": "P2_1/c", "property": "Mössbauer parameters", "of": {"nucleus": "99Ru"}, "method": {"name": "r²SCAN", "program": "dft", "known_error": "In our tests its isomer shifts missed 11 measured ones by 0.06 mm/s on average, of a range of 1.9."}, "notes": ["The parameters are for atoms at rest. Velocities are for the γ ray of 89.4 keV. The coupling is eQVzz, for the excited level's tabulated quadrupole moment Q of +231 mb (Stone, IAEA, INDC(NDS)-0833, 2021).", "The hyperfine field rests on the calculated magnetic order, leaves out its orbital and dipolar parts, which can be as large, and isn't given as a value. In our tests on two oxides, with parallel spins, it was 0.9 and 2.9 times the measured one.", "The isomer shift is against Ru metal, from the density at the nucleus by a straight line that is fitted to the measured shifts of 11 sites. Four of those are complex ions, which we calculated in salts of our own choice. We haven't compared this nucleus's calculated couplings with measured ones.", "The gradients are those of the magnetic state, whose order, uneven filling of the orbitals or slight distortion can give a site a gradient or an asymmetry that the structure's symmetry forbids.", "The gradient at Ru depends on how its open d shell is filled, which spin–orbit coupling, left out here, can change. In our tests on four salts of Fe with nearly degenerate d orbitals, the splittings were mostly 1.6 to 3 times too large.", "Where the asymmetry is near 1, the signs and Vzz's axis say little.", "The remaining notes are on the crystal's structure and ground state.", "The magnetic orders were compared without spin–orbit coupling, which is strong on Ru, and can change which is lowest.", "r²SCAN can choose the wrong magnetic order, or give one to a crystal that really has none."], "caution": "The crystal's structure or ground state is in some doubt; see the notes after the results.", "values": {"sites": {"Ru": {"isomer_shift_mm_per_s": 0.3, "quadrupole_coupling_mm_per_s": -0.61, "Vzz_1e21_V_per_m2": -7.93, "asymmetry": 0.85, "Vzz_axis": "at 73° to its shortest bond (to O)", "contact_hyperfine_field_T": null}}}, "structure": {"cell": {"a": 5.6, "b": 6.523, "c": 9.129, "beta": 122.42}, "sites": [["Ac", "4e", 0.2834, 0.0939, 0.746], ["Ru", "2a", 0, 0, 0], ["O", "4e", 0.1257, 0.0418, 0.2355], ["O", "4e", 0.1881, 0.7392, 0.0568], ["O", "4e", 0.3393, 0.1436, 0.0452]], "relaxed_in": "r²SCAN", "starting_structure": "a calculated one from the Alexandria database"}, "ground_state": {"method": "r²SCAN", "program": "dft", "energy_above_hull_meV_per_atom": 17, "magnetic_order": "ferromagnetic", "kind_of_order_is_decided_in_this_method": false}, "notes_on_the_results": {"notes": ["At Ru the calculation gives a contact hyperfine field of −33.0 T, counted as positive along the crystal's net spin moment.", "By Löwdin's projections, Ru's d orbitals hold 5.93 electrons, and dxy + dx²−y² − (dxz + dyz)/2 − dz² is −0.27, with z along the axis of Vzz. These counts move charge from anions to cations, so they compare only between sites with like neighbours, and to about 0.03 electron. A positive imbalance makes Vzz more positive, but uneven p orbitals, which aren't counted, often outweigh it.", "The remaining notes are on the crystal's structure and ground state.", "The magnetic order is undecided, since the lowest states are too close to rank with confidence.", "The gap depends on the order: in r²SCAN and on the same k-points, another state, with opposed spins and no net moment, has a gap of 0.20 eV.", "Without a U, the gap in r²SCAN of a compound with moments on an open d shell can be several times too narrow."]}, "run_times": {"this_property": ["r²SCAN single point with electric field gradients, 2 runs (18 atoms, spin-polarised): 70 s (672 k-points) and 83 s (320 k-points) on 16 vCPUs.", "r²SCAN single point (18 atoms, 384 k-points, spin-polarised): 2.7 min on 16 vCPUs (Intel Xeon).", "Together these used 84 vCPU-minutes."]}}